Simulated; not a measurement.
{"formula": "Mg6AuIn3", "space_group": "P2_1/m", "property": "Bader charges", "method": {"name": "r²SCAN, with Bader's analysis of the density", "program": "our DFT code", "known_error": "In our tests on over 100 crystals, our DFT code's and VASP's mean charges of an element differed by 0.01 e in the median, and by about 0.3 e at most, in perchlorates, where our DFT code's match a calculation with all the electrons."}, "notes": ["Sites are numbered by element in the order of the structure's list, and are given only where an element's atoms differ by 0.05 e or more.", "A Bader charge is not an oxidation state: in a salt it's usually smaller, and in an alloy it also counts how the atoms share the space.", "Our own script averages the atoms' charges, and gives any maximum of the density on a bond between two like atoms of a non-metal or metalloid to those atoms.", "Electrons between the atoms, as in an electride, count as an atom's unless the density has a maximum there.", "The values leave out spin–orbit coupling."], "values": {"mean_charges_e": {"Mg": 1.39, "Au": -3.58, "In": -1.58}, "charges_of_unlike_sites_e": {"Mg1": 1.34, "Mg2": 1.46, "Mg3": 1.23, "Mg4": 1.4, "Mg5": 1.47, "Mg6": 1.42, "In1": -1.21, "In2": -2.41, "In3": -1.12}, "mean_basin_volumes_Å3": {"Mg": 8.4, "Au": 48.0, "In": 39.0}}, "structure": {"cell": {"a": 9.638, "b": 4.46, "c": 10.035, "beta": 93.2}, "sites": [["Mg", "2e", 0.0483, 0.25, 0.4024], ["Mg", "2e", 0.295, 0.25, 0.0105], ["Mg", "2e", 0.3477, 0.25, 0.3069], ["Mg", "2e", 0.4482, 0.25, 0.6094], ["Mg", "2e", 0.6146, 0.25, 0.165], ["Mg", "2e", 0.847, 0.25, 0.8017], ["Au", "2e", 0.5703, 0.25, 0.8662], ["In", "2e", 0.157, 0.25, 0.7135], ["In", "2e", 0.7441, 0.25, 0.4949], ["In", "2e", 0.9491, 0.25, 0.0977]], "relaxed_in": "r²SCAN", "starting_structure": "a calculated one from the Alexandria database"}, "ground_state": {"method": "r²SCAN", "program": "our DFT code", "energy_above_hull_meV_per_atom": 36, "magnetic_order": "none"}, "run_times": {"this_property": ["Our DFT code, r²SCAN single point with Bader charges (20 atoms, 210 k-points): 18 s on 16 vCPUs (AMD EPYC)."]}}